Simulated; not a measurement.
{"material": "amorphous SiO₂/largely crystalline HfO₂ with an oxide layer of 50% Yb and 50% Zr, at 3.6×10¹⁴ cations/cm²", "family": "thinner and thicker dipole layers between amorphous silica and largely crystalline hafnia", "design": {"dopant": "Zr", "codopant": "Yb", "share": 50, "cations": 4}, "added_cations_1e14_per_cm2": {"Yb": 1.81, "Zr": 1.81}, "method": "Learned potentials made this structure. NEP89 quenched the two films, and PET-MAD relaxed them, and then, with every mass set to 25 u, melted the middle of the stack at 5000 K, held it at 3200 K for 4.5 ps, cooled it to 1400 K in 9 ps and then to 100 K, and relaxed it. r²SCAN in VASP at 420 eV (PAW, Γ point, dipole correction) then relaxed it for up to 12 steps, towards 0.12 eV/Å. Atoms tagged 0 stayed where the potentials put them, and those tagged 2 moved as one body. A threshold shift is the vacuum step of a blank, which is the same stack with a layer of HfO₂, less this stack's. The learned potential is poor for open 4f shells, so it melted Lu in place of Yb, and only the DFT relaxation tells the two apart. There Yb is trivalent, with its 4f electrons held in the core, so their levels are left out of the gap. Our DFT code has no PAW file of Eu, Gd or Yb with 4f in the core, so VASP calculated these cells. The undoped ones are our DFT code's. The blank's layer has as many cations as this one. What HSE06 adds to the blank is taken from a blank with eight. No cell was tested for whether bonds still join the silica to the hafnia.", "check_against_measurements": "At this dose the method failed its check. With La, Al and Y, mean shifts from the blank were 0.165 V off, where predicting no shift gives 0.166, though the three came out in the measured order. From the stack with no layer, which wasn't the check's zero, they were 0.05 V off. The measured values were interpolated or scaled from other doses, and the other elements and quantities are unchecked at this one. No measured shift was compared for Yb. No measured shift was compared for Zr.", "limits": "There is no silicon channel, gate metal or fixed charge, and the layer was put at the interface by hand. The potentials have no explicit long-range electrostatics. PET-MAD's energies favour large dipoles more than r²SCAN's do, so it probably exaggerates differences between layers. The slab's free faces can set its gap. The melt's height is fixed by an assumed volume for each oxide, which the added thickness mostly repeats.", "note": "This is one small glass. Its step scatters from glass to glass by 0.6 to 1.2 V, depending on the layer, so only the mean of many is a prediction. A state's shares are of its weight inside VASP's PAW spheres, and another division would give other shares.", "zero_of_the_shifts": "The blank only adds HfO₂ to HfO₂, which should shift nothing, yet its vacuum step lies 0.21 ± 0.05 V from that of the stack with no layer, for an unknown cause. So the zero of these shifts is unsure by about that much, and those from the blank were mostly more negative than the measured ones. This layer's mean shift is negative from the blank and positive from the stack with no layer, so the calculation doesn't show which way it moves a threshold.", "threshold_shift_of_all_cells_V": {"mean": -0.121, "standard_error": 0.069, "cells": 128, "mean_from_the_stack_with_no_layer": 0.092}, "r2SCAN": {"vacuum_step_hafnia_less_silica_eV": -1.081, "slab_gap_eV": 3.798, "highest_filled_state_shares": {"O": 0.92, "Si": 0.0, "Hf": 0.07, "Zr": 0.0, "Yb": 0.01}, "lowest_empty_state_shares": {"O": 0.12, "Si": 0.0, "Hf": 0.16, "Zr": 0.68, "Yb": 0.04}, "threshold_shift_V": 0.122, "largest_force_left_eV_per_angstrom": 0.112, "dopants": {"Yb": {"effective_coordination_number": 4.12, "oxygen_bond_angstrom": 2.126, "share_of_its_oxygens_on_Si": 0.78, "share_of_its_oxygens_on_Hf": 0.33}, "Zr": {"effective_coordination_number": 4.94, "oxygen_bond_angstrom": 2.082, "share_of_its_oxygens_on_Si": 0.36, "share_of_its_oxygens_on_Hf": 0.73}}, "Si_O_Si_bridges": 41, "oxygens_on_one_Si": 14, "O_O_bonds": 0}, "structure_from_the_learned_potentials": {"cell_angstrom": [10.5, 10.5, 28.0], "elements": "O O O Si O O Si Si O O O O O O Si O O Si Si O O O Si O O Si Si Si Si O O O Si Si O O O O O O O O O Si O Si O O O O O O Si Si Si O Si O Si O Si O O Si O Si Si O O O O O O O Hf O O O Hf O O O Hf O O O O Hf Hf Hf O Hf Hf Hf O Hf Hf O Hf O Hf Hf O O O Hf Hf O O O O O Hf O O O Hf O O O Hf Hf O Hf O Hf Hf O O O O O O O O O Hf O O O O O O O O O Zr O O Yb O O Zr Yb O", "tags": "00101011101100111000011000001111010101111000110011001100011111110000110021212221121112122211212111211121221221111212221222212111111222112222121211111111111", "positions_angstrom": [[1.993, 1.491, 8.903], [4.124, 2.274, 7.506], [6.839, 3.036, 13.805], [9.264, 4.665, 5.982], [7.466, 1.067, 10.038], [5.684, 2.677, 5.475], [5.098, 8.849, 9.1], [4.151, 2.622, 10.881], [8.648, 3.371, 9.814], [8.797, 4.752, 7.537], [5.246, 6.127, 11.042], [0.932, 5.831, 9.842], [2.145, 7.383, 7.966], [10.11, 0.345, 8.659], [8.578, 6.31, 12.043], [10.243, 6.564, 12.023], [3.363, 3.524, 9.821], [0.971, 0.713, 7.896], [4.201, 2.12, 5.9], [4.209, 0.537, 5.538], [8.827, 8.846, 5.992], [3.223, 1.908, 12.045], [8.636, 0.119, 9.317], [0.707, 1.694, 6.613], [6.186, 9.282, 5.971], [2.077, 8.446, 6.734], [9.853, 7.606, 6.301], [4.667, 9.713, 6.359], [2.478, 0.501, 12.505], [5.964, 7.487, 8.826], [7.868, 7.289, 13.098], [6.627, 4.86, 9.04], [0.854, 7.152, 8.931], [9.035, 7.93, 16.939], [7.365, 2.613, 7.606], [5.143, 3.512, 11.778], [4.688, 10.034, 7.948], [3.699, 8.329, 9.678], [1.679, 5.196, 15.963], [1.05, 8.436, 9.974], [2.893, 9.765, 11.563], [10.065, 7.369, 7.928], [2.804, 2.816, 5.328], [7.881, 3.848, 8.523], [4.898, 1.468, 10.05], [6.071, 0.566, 10.724], [1.689, 9.894, 7.338], [1.978, 3.761, 7.604], [7.463, 7.811, 16.402], [7.863, 6.624, 10.574], [3.549, 8.567, 6.058], [7.71, 10.076, 7.995], [2.501, 8.482, 10.7], [1.147, 6.014, 11.466], [2.926, 2.761, 8.473], [8.186, 3.61, 5.309], [1.425, 3.113, 6.219], [5.881, 9.533, 10.35], [9.77, 0.304, 12.177], [0.887, 0.629, 12.327], [6.421, 6.266, 9.879], [8.973, 1.611, 12.591], [6.026, 0.912, 12.302], [0.131, 9.5, 14.652], [9.304, 6.249, 5.565], [7.235, 2.443, 5.983], [7.643, 9.903, 6.384], [7.726, 0.898, 5.693], [8.411, 4.79, 12.454], [2.029, 4.83, 12.118], [0.268, 4.088, 5.648], [0.856, 7.983, 5.75], [8.264, 4.829, 22.639], [9.261, 9.065, 18.065], [1.72, 3.076, 22.263], [6.659, 1.606, 18.968], [8.262, 1.33, 22.634], [0.248, 10.078, 20.877], [9.635, 8.327, 21.164], [3.801, 1.415, 18.81], [9.601, 8.563, 15.508], [0.246, 3.079, 20.875], [3.499, 8.824, 14.75], [5.489, 8.748, 14.998], [9.403, 4.537, 18.987], [2.971, 10.084, 20.68], [4.231, 8.262, 19.006], [1.72, 10.078, 22.265], [1.721, 6.576, 22.258], [6.971, 6.577, 22.266], [3.355, 0.269, 13.878], [2.769, 3.296, 18.59], [4.386, 8.329, 21.161], [2.674, 9.71, 18.522], [3.015, 8.329, 22.631], [5.3, 1.769, 17.446], [5.546, 8.322, 17.252], [4.23, 6.572, 16.916], [6.967, 3.077, 22.263], [1.16, 0.303, 18.191], [8.139, 3.039, 18.599], [0.138, 4.782, 17.307], [0.572, 1.328, 22.691], [6.792, 8.466, 18.78], [3.015, 4.827, 22.629], [9.634, 1.328, 21.163], [10.401, 1.26, 17.118], [5.823, 8.331, 22.691], [5.496, 3.076, 20.873], [8.258, 0.782, 16.547], [9.29, 1.409, 18.938], [1.116, 2.844, 17.49], [5.038, 2.181, 13.643], [2.973, 6.579, 20.675], [1.5, 8.766, 14.295], [5.499, 6.579, 20.877], [4.382, 1.327, 21.163], [0.574, 4.83, 22.689], [9.286, 3.223, 16.624], [8.222, 10.078, 20.68], [6.97, 10.078, 22.263], [9.632, 4.828, 21.164], [8.265, 8.328, 22.637], [3.548, 5.097, 15.671], [0.574, 8.325, 22.69], [2.989, 6.569, 18.627], [7.613, 10.22, 18.582], [6.743, 3.292, 17.056], [0.351, 0.425, 15.367], [9.547, 9.692, 13.387], [5.666, 1.534, 15.423], [8.221, 6.578, 20.681], [0.249, 6.577, 20.869], [5.822, 4.827, 22.688], [3.445, 9.291, 16.641], [1.596, 5.059, 18.674], [4.386, 4.827, 21.159], [5.82, 1.327, 22.69], [2.968, 3.073, 20.676], [3.013, 1.329, 22.639], [4.1, 4.794, 19.102], [8.218, 3.081, 20.679], [9.711, 6.506, 17.097], [5.501, 10.079, 20.87], [3.898, 3.359, 16.867], [9.241, 10.077, 10.792], [3.94, 5.492, 12.448], [1.668, 8.04, 18.535], [5.817, 10.31, 17.416], [7.558, 8.712, 14.418], [2.42, 7.145, 11.66], [4.103, 4.008, 14.03], [7.68, 2.427, 15.494], [7.764, 3.048, 11.69], [3.747, 6.661, 14.115]]}, "structure_after_r2SCAN": {"cell_angstrom": [10.5, 10.5, 28.0], "elements": "O O O Si O O Si Si O O O O O O Si O O Si Si O O O Si O O Si Si Si Si O O O Si Si O O O O O O O O O Si O Si O O O O O O Si Si Si O Si O Si O Si O O Si O Si Si O O O O O O O Hf O O O Hf O O O Hf O O O O Hf Hf Hf O Hf Hf Hf O Hf Hf O Hf O Hf Hf O O O Hf Hf O O O O O Hf O O O Hf O O O Hf Hf O Hf O Hf Hf O O O O O O O O O Hf O O O O O O O O O Zr O O Yb O O Zr Yb O", "tags": "00101011101100111000011000001111010101111000110011001100011111110000110021212221121112122211212111211121221221111212221222212111111222112222121211111111111", "positions_angstrom": [[1.993, 1.491, 8.903], [4.124, 2.274, 7.506], [6.81, 2.957, 13.776], [9.264, 4.665, 5.982], [7.47, 1.056, 10.042], [5.684, 2.677, 5.475], [5.1, 8.83, 9.089], [4.151, 2.587, 10.876], [8.639, 3.36, 9.819], [8.797, 4.752, 7.537], [5.252, 6.105, 11.034], [0.94, 5.817, 9.82], [2.145, 7.383, 7.966], [10.11, 0.345, 8.659], [8.578, 6.289, 12.042], [10.247, 6.489, 12.012], [3.375, 3.506, 9.823], [0.971, 0.713, 7.896], [4.201, 2.12, 5.9], [4.209, 0.537, 5.538], [8.827, 8.846, 5.992], [3.234, 1.847, 12.034], [8.64, 0.108, 9.318], [0.707, 1.694, 6.613], [6.186, 9.282, 5.971], [2.077, 8.446, 6.734], [9.853, 7.606, 6.301], [4.667, 9.713, 6.359], [2.484, 0.448, 12.516], [5.968, 7.47, 8.815], [7.909, 7.291, 13.106], [6.629, 4.857, 9.022], [0.854, 7.152, 8.931], [8.993, 7.803, 16.901], [7.365, 2.613, 7.606], [5.14, 3.475, 11.778], [4.688, 10.034, 7.948], [3.699, 8.326, 9.666], [1.701, 5.168, 16.058], [1.054, 8.422, 9.986], [2.916, 9.69, 11.612], [10.065, 7.369, 7.928], [2.804, 2.816, 5.328], [7.881, 3.848, 8.523], [4.898, 1.44, 10.038], [6.073, 0.542, 10.713], [1.689, 9.894, 7.338], [1.978, 3.761, 7.604], [7.419, 7.74, 16.361], [7.861, 6.619, 10.578], [3.549, 8.567, 6.058], [7.71, 10.076, 7.995], [2.512, 8.439, 10.705], [1.153, 5.955, 11.448], [2.926, 2.761, 8.473], [8.186, 3.61, 5.309], [1.425, 3.113, 6.219], [5.89, 9.509, 10.336], [9.776, 0.266, 12.181], [0.898, 0.574, 12.306], [6.423, 6.251, 9.875], [8.999, 1.588, 12.591], [6.018, 0.872, 12.292], [0.126, 9.4, 14.638], [9.304, 6.249, 5.565], [7.235, 2.443, 5.983], [7.643, 9.903, 6.384], [7.726, 0.898, 5.693], [8.365, 4.769, 12.434], [2.037, 4.766, 12.094], [0.268, 4.088, 5.648], [0.856, 7.983, 5.75], [8.146, 4.695, 22.564], [9.183, 8.917, 18.062], [1.602, 2.943, 22.188], [6.617, 1.457, 18.9], [8.143, 1.196, 22.559], [0.13, 9.944, 20.802], [9.516, 8.193, 21.089], [3.769, 1.297, 18.772], [9.592, 8.47, 15.497], [0.128, 2.945, 20.8], [3.48, 8.734, 14.703], [5.446, 8.652, 14.951], [9.328, 4.417, 18.937], [2.853, 9.95, 20.604], [4.121, 8.128, 18.949], [1.602, 9.944, 22.19], [1.602, 6.442, 22.184], [6.853, 6.443, 22.192], [3.349, 0.223, 13.895], [2.706, 3.151, 18.524], [4.268, 8.195, 21.086], [2.577, 9.553, 18.46], [2.896, 8.196, 22.556], [5.257, 1.635, 17.405], [5.48, 8.196, 17.217], [4.23, 6.43, 16.905], [6.849, 2.943, 22.188], [1.13, 0.244, 18.172], [8.068, 2.922, 18.555], [0.086, 4.656, 17.3], [0.453, 1.194, 22.616], [6.691, 8.34, 18.75], [2.896, 4.693, 22.554], [9.516, 1.194, 21.088], [10.359, 1.162, 17.081], [5.705, 8.197, 22.616], [5.378, 2.942, 20.798], [8.249, 0.622, 16.406], [9.212, 1.277, 18.862], [1.07, 2.747, 17.401], [5.013, 2.12, 13.636], [2.855, 6.445, 20.6], [1.487, 8.669, 14.236], [5.381, 6.445, 20.802], [4.264, 1.193, 21.088], [0.455, 4.696, 22.614], [9.23, 3.095, 16.614], [8.104, 9.944, 20.605], [6.851, 9.944, 22.188], [9.514, 4.694, 21.089], [8.146, 8.194, 22.562], [3.54, 4.997, 15.659], [0.455, 8.191, 22.615], [2.891, 6.416, 18.559], [7.537, 10.074, 18.536], [6.686, 3.161, 17.036], [0.384, 0.308, 15.37], [9.543, 9.656, 13.386], [5.646, 1.442, 15.384], [8.103, 6.444, 20.606], [0.131, 6.443, 20.794], [5.704, 4.694, 22.613], [3.396, 9.147, 16.594], [1.509, 4.901, 18.694], [4.267, 4.693, 21.084], [5.702, 1.193, 22.615], [2.849, 2.939, 20.601], [2.895, 1.195, 22.564], [4.004, 4.663, 19.034], [8.1, 2.947, 20.604], [9.636, 6.359, 17.024], [5.382, 9.945, 20.796], [3.848, 3.228, 16.82], [9.237, 10.054, 10.791], [3.95, 5.424, 12.436], [1.584, 7.899, 18.415], [5.786, 10.181, 17.34], [7.535, 8.714, 14.428], [2.431, 7.083, 11.633], [4.084, 3.926, 14.017], [7.646, 2.312, 15.458], [7.754, 3.002, 11.699], [3.72, 6.566, 14.116]]}, "run_times": ["melt and quench of 2 cells with the learned potential PET-MAD, 64 runs (155 atoms): 2,494 to 3,785 s each on 4 vCPUs (AMD EPYC, Intel Xeon).", "r²SCAN relaxation in VASP, 128 runs (155 atoms): 905 to 5,719 s each on 16 vCPUs (AMD EPYC, Intel Xeon).", "HSE06 single point in VASP, 4 runs (155 atoms): 1,157 to 1,692 s each on 16 vCPUs (AMD EPYC, Intel Xeon)."]}